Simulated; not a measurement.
{"material": "amorphous SiO₂/largely crystalline HfO₂ with an oxide layer of 75% Na and 25% Ta", "family": "dipole layers between amorphous silica and largely crystalline hafnia", "design": {"dopant": "Na", "codopant": "Ta", "share": 25}, "added_cations_1e14_per_cm2": {"Na": 5.44, "Ta": 1.81}, "method": "Learned potentials made this structure. NEP89 quenched the two films, and PET-MAD relaxed them, and then, with every mass set to 25 u, melted the middle of the stack at 5000 K, held it at 3200 K for 4.5 ps, cooled it to 1400 K in 9 ps and then to 100 K, and relaxed it. r²SCAN at 500 eV (PAW, Γ point, dipole correction) then relaxed it for up to 12 steps, towards 0.12 eV/Å. Atoms tagged 0 stayed where the potentials put them, and those tagged 2 moved as one body. The undoped stacks' and crystalline oxides' values were calculated beforehand in the DFT code, with the same PAW files. A threshold shift is the vacuum step of a blank, which is the same stack with a layer of HfO₂, less this stack's.", "check_against_measurements": "This method missed its check: for six elements, differences between mean shifts were 0.32 V off, where 0.25 was allowed and predicting no change gives 0.44. That supports a large change's direction, and not its size. The other quantities are unchecked. No measured shift was compared for Na.", "limits": "There is no silicon channel, gate metal or fixed charge, and the layer was put at the interface by hand. The potentials have no explicit long-range electrostatics. PET-MAD's energies favour large dipoles more than r²SCAN's do, so it probably exaggerates differences between layers. The slab's free faces can set its gap. The melt's height is fixed by an assumed volume for each oxide, which the added thickness mostly repeats.", "note": "This is one small glass. Its step scatters from glass to glass by 0.6 to 1.2 V, depending on the layer, so only the mean of many is a prediction. A state's shares are as the DFT code divides it among the atoms, and another division would give other shares.", "zero_of_the_shifts": "The blank only adds HfO₂ to HfO₂, which should shift nothing, yet its vacuum step lies 0.26 ± 0.05 V from that of the stack with no layer, for an unknown cause. So the zero of these shifts is unsure by about that much, and those from the blank were mostly more negative than the measured ones.", "threshold_shift_of_all_cells_V": {"mean": -1.334, "standard_error": 0.088, "cells": 127, "mean_from_the_stack_with_no_layer": -1.066}, "r2SCAN": {"vacuum_step_hafnia_less_silica_eV": -1.251, "slab_gap_eV": 3.853, "highest_filled_state_shares": {"Si": 0.06, "O": 0.94, "Hf": 0.0, "Na": 0.0, "Ta": 0.0}, "lowest_empty_state_shares": {"Si": 0.0, "O": 0.36, "Hf": 0.27, "Na": 0.01, "Ta": 0.36}, "threshold_shift_V": 0.289, "largest_force_left_eV_per_angstrom": 0.071, "dopants": {"Na": {"effective_coordination_number": 4.09, "oxygen_bond_angstrom": 2.381, "share_of_its_oxygens_on_Si": 0.53, "share_of_its_oxygens_on_Hf": 0.53}, "Ta": {"effective_coordination_number": 4.77, "oxygen_bond_angstrom": 1.921, "share_of_its_oxygens_on_Si": 0.11, "share_of_its_oxygens_on_Hf": 0.67}}, "Si_O_Si_bridges": 43, "oxygens_on_one_Si": 9, "O_O_bonds": 0}, "structure_from_the_learned_potentials": {"cell_angstrom": [10.5, 10.5, 28.0], "elements": "Si O Si O O Si Si O Si O O O O Si O Si O O O O Si O Si O O Si Si Si O O O O Si O O Si O O O Si O O O Si O Si O O O O O O O Si Si O O O O O O O Si Si Si O Si O O Si O O Hf Hf Hf Hf Hf O O O Hf Hf O Hf Hf O O O O O O Hf O O O O O O Hf Hf O Hf O O O O O O Hf O O O Hf O Hf O Hf Hf O O O O O Hf O Hf O O O O O Hf Hf O Hf Hf O O O O O O O O Na O O O Na Na O O O O Na O Ta Ta Na Na", "tags": "1111001010010000000001011110000101010010101000101011001100011111111100112221222221112211211212121111121211121212221211212212121212211221211121221111111111111111", "positions_angstrom": [[6.98, 4.758, 8.84], [3.833, 3.823, 11.242], [0.372, 1.51, 11.267], [0.336, 1.081, 12.778], [0.617, 8.298, 5.525], [5.634, 7.336, 8.205], [4.272, 5.006, 10.242], [6.863, 6.361, 8.655], [8.385, 7.811, 12.21], [8.092, 10.269, 7.601], [0.619, 5.64, 5.66], [5.524, 8.364, 9.48], [3.835, 1.949, 5.034], [0.667, 4.243, 6.491], [4.625, 6.351, 7.379], [8.202, 0.136, 6.007], [4.425, 3.103, 7.276], [7.179, 9.641, 5.195], [0.771, 4.534, 8.089], [8.822, 2.155, 8.235], [4.677, 1.736, 8.114], [5.495, 4.352, 9.378], [8.435, 2.931, 6.868], [0.452, 0.287, 10.1], [4.923, 6.232, 11.113], [1.52, 5.802, 14.621], [3.282, 2.276, 10.968], [1.352, 7.004, 6.121], [7.817, 1.752, 5.884], [5.42, 7.312, 5.033], [9.778, 3.491, 6.168], [0.774, 6.207, 10.303], [3.579, 0.453, 5.678], [3.775, 1.43, 12.211], [2.006, 3.444, 6.058], [5.608, 7.089, 12.317], [9.753, 10.49, 5.526], [1.272, 7.04, 7.754], [5.761, 8.718, 11.865], [5.799, 8.831, 5.599], [7.21, 6.708, 12.614], [2.869, 7.014, 5.572], [1.671, 2.45, 10.925], [7.788, 0.97, 8.65], [6.238, 1.427, 8.438], [0.658, 9.84, 6.022], [8.055, 4.364, 9.976], [2.009, 0.063, 5.468], [9.889, 4.646, 11.882], [0.725, 9.852, 7.632], [7.343, 0.044, 10.057], [8.014, 8.207, 10.688], [3.978, 0.544, 7.256], [3.627, 3.347, 5.88], [0.301, 5.956, 11.842], [1.394, 1.927, 8.032], [5.976, 8.555, 7.192], [4.214, 4.76, 5.281], [7.401, 4.099, 7.391], [2.194, 4.503, 15.371], [9.874, 7.226, 12.33], [3.929, 1.78, 9.557], [8.737, 3.654, 11.293], [1.458, 5.81, 8.872], [6.652, 9.074, 10.427], [3.017, 5.502, 9.327], [0.898, 0.618, 8.598], [7.736, 3.306, 12.466], [4.566, 9.791, 5.117], [4.319, 6.324, 5.777], [9.51, 2.302, 10.809], [1.492, 5.81, 12.959], [6.857, 4.364, 21.435], [9.444, 2.611, 22.534], [4.194, 9.614, 22.526], [2.798, 4.099, 17.306], [9.447, 9.611, 22.531], [8.298, 0.865, 22.959], [5.448, 6.112, 20.95], [2.726, 6.113, 21.146], [1.61, 4.364, 21.438], [5.081, 5.987, 18.847], [3.839, 8.948, 16.904], [0.332, 2.465, 18.692], [9.444, 6.11, 22.533], [5.488, 4.367, 22.91], [1.364, 8.129, 19.397], [9.627, 3.172, 17.314], [0.238, 7.866, 22.9], [10.441, 5.691, 15.078], [5.445, 3.443, 14.496], [1.611, 7.864, 21.43], [8.976, 9.073, 18.078], [8.296, 4.364, 22.962], [6.588, 7.777, 19.285], [0.237, 4.36, 22.907], [1.752, 2.233, 17.165], [1.491, 0.782, 19.266], [2.341, 7.71, 17.749], [2.813, 0.516, 17.138], [4.006, 7.75, 19.149], [6.86, 7.859, 21.431], [8.558, 0.18, 15.749], [2.724, 2.616, 21.15], [6.646, 0.882, 19.302], [3.977, 4.242, 19.034], [0.717, 6.762, 17.295], [0.199, 2.606, 20.952], [5.488, 2.67, 18.793], [7.978, 6.11, 21.14], [8.548, 5.873, 17.714], [5.445, 2.622, 20.95], [6.861, 0.864, 21.432], [2.723, 9.615, 21.138], [0.17, 9.694, 18.903], [5.487, 0.866, 22.898], [7.937, 0.56, 17.66], [5.18, 9.387, 18.796], [8.298, 7.857, 22.959], [5.556, 8.846, 14.809], [7.973, 2.616, 21.145], [3.047, 7.868, 22.957], [6.548, 9.576, 17.246], [4.194, 2.616, 22.536], [1.337, 9.579, 17.169], [1.608, 0.864, 21.432], [9.47, 0.942, 18.87], [3.047, 0.862, 22.957], [3.531, 6.054, 17.255], [0.196, 9.615, 20.946], [5.488, 7.864, 22.903], [7.689, 7.586, 17.545], [4.472, 7.347, 15.555], [3.047, 4.367, 22.967], [4.196, 6.114, 22.536], [10.157, 5.123, 17.035], [5.446, 9.61, 20.943], [4.842, 6.689, 13.672], [4.358, 2.857, 17.028], [6.494, 4.356, 19.207], [0.203, 6.109, 20.953], [1.16, 4.363, 18.574], [0.238, 0.859, 22.906], [7.97, 9.611, 21.149], [10.459, 8.258, 15.519], [6.678, 2.069, 17.001], [6.42, 0.785, 14.377], [4.181, 0.65, 18.559], [7.219, 4.856, 14.004], [4.403, 10.149, 13.263], [8.224, 9.128, 13.192], [8.111, 7.93, 15.596], [3.714, 0.955, 15.374], [5.87, 6.691, 16.948], [8.793, 1.506, 13.567], [2.386, 7.149, 15.114], [5.396, 1.973, 15.487], [7.341, 9.492, 14.855], [5.7, 2.628, 12.325], [2.129, 2.146, 13.8]]}, "structure_after_r2SCAN": {"cell_angstrom": [10.5, 10.5, 28.0], "elements": "Si O Si O O Si Si O Si O O O O Si O Si O O O O Si O Si O O Si Si Si O O O O Si O O Si O O O Si O O O Si O Si O O O O O O O Si Si O O O O O O O Si Si Si O Si O O Si O O Hf Hf Hf Hf Hf O O O Hf Hf O Hf Hf O O O O O O Hf O O O O O O Hf Hf O Hf O O O O O O Hf O O O Hf O Hf O Hf Hf O O O O O Hf O Hf O O O O O Hf Hf O Hf Hf O O O O O O O O Na O O O Na Na O O O O Na O Ta Ta Na Na", "tags": "1111001010010000000001011110000101010010101000101011001100011111111100112221222221112211211212121111121211121212221211212212121212211221211121221111111111111111", "positions_angstrom": [[6.986, 4.757, 8.835], [3.832, 3.843, 11.215], [0.384, 1.515, 11.268], [0.369, 1.099, 12.784], [0.617, 8.298, 5.525], [5.634, 7.336, 8.205], [4.273, 4.991, 10.186], [6.863, 6.361, 8.655], [8.408, 7.804, 12.057], [8.092, 10.269, 7.601], [0.619, 5.64, 5.66], [5.508, 8.398, 9.446], [3.835, 1.949, 5.034], [0.667, 4.243, 6.491], [4.625, 6.351, 7.379], [8.202, 0.136, 6.007], [4.425, 3.103, 7.276], [7.179, 9.641, 5.195], [0.771, 4.534, 8.089], [8.822, 2.155, 8.235], [4.677, 1.736, 8.114], [5.508, 4.318, 9.356], [8.435, 2.931, 6.868], [0.479, 0.281, 10.115], [4.935, 6.256, 10.979], [1.534, 5.817, 14.454], [3.281, 2.302, 10.952], [1.352, 7.004, 6.121], [7.817, 1.752, 5.884], [5.42, 7.312, 5.033], [9.778, 3.491, 6.168], [0.777, 6.256, 10.229], [3.579, 0.453, 5.678], [3.785, 1.457, 12.185], [2.006, 3.444, 6.058], [5.643, 7.075, 12.187], [9.753, 10.49, 5.526], [1.272, 7.04, 7.754], [5.79, 8.714, 11.797], [5.799, 8.831, 5.599], [7.244, 6.694, 12.462], [2.869, 7.014, 5.572], [1.67, 2.468, 10.921], [7.788, 0.97, 8.65], [6.238, 1.427, 8.438], [0.658, 9.84, 6.022], [8.066, 4.357, 9.962], [2.009, 0.063, 5.468], [9.955, 4.644, 11.802], [0.725, 9.852, 7.632], [7.356, 0.066, 10.057], [8.024, 8.192, 10.536], [3.978, 0.544, 7.256], [3.627, 3.347, 5.88], [0.327, 5.974, 11.752], [1.44, 1.91, 8.06], [5.976, 8.555, 7.192], [4.214, 4.76, 5.281], [7.401, 4.099, 7.391], [2.154, 4.492, 15.192], [9.895, 7.239, 12.227], [3.94, 1.785, 9.557], [8.772, 3.666, 11.274], [1.47, 5.809, 8.84], [6.666, 9.086, 10.367], [3.018, 5.474, 9.276], [0.917, 0.604, 8.61], [7.79, 3.36, 12.472], [4.566, 9.791, 5.117], [4.319, 6.324, 5.777], [9.516, 2.29, 10.804], [1.563, 5.854, 12.807], [6.85, 4.31, 21.152], [9.438, 2.556, 22.251], [4.187, 9.559, 22.244], [2.794, 4.073, 17.117], [9.44, 9.556, 22.248], [8.291, 0.81, 22.676], [5.441, 6.057, 20.668], [2.719, 6.058, 20.863], [1.604, 4.31, 21.155], [5.1, 5.941, 18.584], [3.872, 8.945, 16.707], [0.342, 2.403, 18.408], [9.437, 6.055, 22.25], [5.481, 4.312, 22.627], [1.356, 8.074, 19.119], [9.652, 3.099, 17.015], [0.231, 7.811, 22.617], [10.435, 5.721, 14.838], [5.41, 3.435, 14.264], [1.604, 7.81, 21.147], [8.987, 9.019, 17.807], [8.289, 4.31, 22.679], [6.596, 7.729, 19.001], [0.23, 4.305, 22.625], [1.777, 2.203, 16.903], [1.511, 0.716, 18.966], [2.354, 7.66, 17.494], [2.805, 0.459, 16.916], [4.016, 7.7, 18.896], [6.853, 7.804, 21.149], [8.573, 0.17, 15.511], [2.717, 2.561, 20.867], [6.651, 0.829, 19.031], [3.983, 4.207, 18.814], [0.775, 6.623, 17.088], [0.192, 2.552, 20.669], [5.494, 2.626, 18.524], [7.971, 6.055, 20.857], [8.546, 5.816, 17.398], [5.438, 2.567, 20.667], [6.854, 0.809, 21.149], [2.716, 9.56, 20.855], [0.174, 9.639, 18.628], [5.48, 0.811, 22.616], [7.943, 0.524, 17.412], [5.184, 9.345, 18.513], [8.291, 7.802, 22.676], [5.546, 8.828, 14.592], [7.966, 2.561, 20.862], [3.04, 7.813, 22.674], [6.571, 9.538, 16.972], [4.187, 2.561, 22.253], [1.333, 9.509, 16.891], [1.601, 0.809, 21.149], [9.484, 0.885, 18.609], [3.04, 0.808, 22.674], [3.571, 6.005, 17.016], [0.189, 9.56, 20.663], [5.481, 7.81, 22.62], [7.709, 7.546, 17.265], [4.496, 7.323, 15.357], [3.04, 4.312, 22.684], [4.189, 6.06, 22.253], [10.159, 5.058, 16.763], [5.44, 9.555, 20.66], [4.885, 6.607, 13.526], [4.374, 2.875, 16.782], [6.51, 4.308, 18.928], [0.196, 6.054, 20.67], [1.16, 4.28, 18.397], [0.231, 0.804, 22.623], [7.963, 9.556, 20.867], [10.462, 8.261, 15.244], [6.681, 2.032, 16.743], [6.416, 0.778, 14.147], [4.204, 0.633, 18.299], [7.144, 4.924, 13.953], [4.328, 10.12, 13.124], [8.243, 9.147, 12.988], [8.114, 7.915, 15.33], [3.713, 0.928, 15.173], [5.901, 6.643, 16.68], [8.877, 1.645, 13.653], [2.39, 7.161, 14.966], [5.376, 1.966, 15.247], [7.325, 9.5, 14.628], [5.805, 2.546, 12.147], [2.147, 2.219, 13.75]]}, "run_times": ["melt and quench of 2 cells with the learned potential PET-MAD, 64 runs (160 atoms): 1,994 to 6,026 s each on 4 vCPUs (AMD EPYC, Intel Xeon).", "r²SCAN relaxation, 127 runs (160 atoms): 106 to 1,113 s each on 16 vCPUs (AMD EPYC, Intel Xeon).", "HSE06 single point, 4 runs (160 atoms): 590 to 739 s each on 16 vCPUs (AMD EPYC, Intel Xeon)."]}